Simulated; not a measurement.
{"formula": "Hf2N", "space_group": "P-3m1", "property": "pair of antisites", "of": {"defect": "Hf and N on each other's sites", "ends_as": "another defect, in which an exchanged atom lies far from the site that it was given", "charge": 0}, "method": {"name": "r²SCAN supercell, relaxed in a fixed cell", "program": "dft", "known_error": "It wasn't checked against measurement; in our tests larger cells changed it by up to 0.52 eV, and may change it by more where the two atoms aren't neighbours or leave their sites."}, "notes": ["Two nearby atoms of unlike elements, from among Hf and N, were exchanged in a supercell of 54 atoms that repeats every 9.7 Å, and all atoms were relaxed in the fixed cell.", "The values leave out spin–orbit coupling."], "structure": {"cell": {"a": 3.224, "c": 5.165}, "sites": [["Hf", "2d", "1/3", "2/3", 0.2477], ["N", "1a", 0, 0, 0]], "relaxed_in": "r²SCAN", "starting_structure": "a calculated one from the Alexandria database"}, "values": {"energy_to_exchange_two_nearby_atoms_eV": 10.79}, "ground_state": {"method": "r²SCAN", "program": "dft", "energy_above_hull_meV_per_atom": 0, "magnetic_order": "none"}, "notes_on_the_results": {"notes": ["The cheapest pair that stays exchanged is Hf–N (3.94 Å), whose exchange takes 10.79 eV.", "The exchanged N ends 1.5 Å and the exchanged Hf ends 1.6 Å from the site that it was given, so the energy is that of what the swap turns into, and not of a plain pair of antisites. The distances that shorten by 0.4 Å or more, to under 3.6 Å, are 4 Hf–Hf from 3.22 to 2.79 Å, 3 Hf–N from 3.20 to 2.07 Å, 3 Hf–Hf from 4.31 to 3.02 Å, 1 Hf–N from 3.94 to 3.37 Å, 2 Hf–N from 3.94 to 3.51 Å and 3 N–N from 4.31 to 3.01 Å. In all, 1 N and 2 Hf move by 0.7 to 1.6 Å.", "A learned potential (PET-OMat) gave DFT its first guesses, and found no other low minimum by pushing the atoms around this pair, leaving aside any in which it goes back. Also relaxed: Hf–N (4.31 Å), 0.01 eV higher. Hf–N (2.26 Å) doesn't count, since on relaxing one of the two atoms goes back to its own site. But the exchange of Hf–N (2.26 Å) then leaves another defect, with an atom of N 2.8 Å from the nearest N site. That takes only about 2.6 eV, on the relaxation's k-points and with no further check, so the crystal may disorder more easily than its swap suggests. The relaxation kept any symmetry that the pair has, which may be all that stops its atoms from going back."]}, "run_times": {"this_property": ["The learned potential PET-OMat, relaxations of a supercell with an antisite pair, 2 runs (54 atoms): 26 s (1 defect position) and 31 s (2 defect positions) on 16 vCPUs (AMD EPYC).", "r²SCAN relaxation in a fixed cell, 4 runs (54 atoms, 18 k-points): from 93 s (4 steps) to 3.8 min (16 steps) on 16 vCPUs (Intel Xeon), summing to 8.9 min.", "r²SCAN single point, 3 runs: from 45 s (3 atoms, 3,240 k-points) to 9.1 min (54 atoms, 180 k-points) on 16 vCPUs (Intel Xeon), summing to 15 min.", "r²SCAN single point (3 atoms, 324 k-points): 13 s on 4 vCPUs (Intel Xeon).", "Together these used 6.8 vCPU-hours.", "Its runs, timed or not, include those on the perfect crystal."]}}